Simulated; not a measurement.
{"formula": "Cd2Sn2AsP3", "space_group": "C2", "property": "band gap", "method": {"name": "HSE06, without phonons or spin–orbit coupling, but for the values that name the coupling", "program": "dft"}, "notes": ["The change that spin–orbit coupling makes to the gap is from HSE06 made self-consistent with it."], "values": {"band_gap_eV": 0.97, "gap_type": "direct", "valence_top_at": "Γ", "conduction_bottom_at": "Γ", "least_direct_gap_eV": 0.97, "band_gap_with_spin_orbit_eV": 0.94, "least_direct_gap_with_spin_orbit_eV": 0.94}, "structure": {"cell": {"a": 13.078, "b": 5.941, "c": 5.977, "beta": 116.98}, "sites": [["Cd", "4c", 0.1296, 0, 0.87], ["Sn", "4c", 0.1257, 0.5111, 0.3787], ["As", "2a", 0, 0.2562, 0], ["P", "2b", 0, 0.7509, 0.5], ["P", "4c", 0.2504, 0.2594, 0.7409]], "relaxed_in": "r²SCAN+rVV10", "starting_structure": "a calculated one from the Open Quantum Materials Database"}, "ground_state": {"method": "r²SCAN+rVV10", "program": "dft", "energy_above_hull_meV_per_atom": 2, "band_gap_eV": 0.6, "band_gap_with_spin_orbit_eV": 0.58, "magnetic_order": "none"}, "notes_on_the_results": {"on_the_method": {"known_error": "In our tests on 27 semiconductors to which it gave under 1 eV, HSE06 missed the measured gap by 0.2 eV on average."}}, "run_times": {"this_property": ["HSE06 single point, 2 runs (8 atoms): 14 s (16 k-points) and 64 s (75 k-points) on 16 vCPUs.", "HSE06+SOC single point (8 atoms, 16 k-points): 54 s on 16 vCPUs (AMD EPYC).", "Together these used 35 vCPU-minutes."]}}